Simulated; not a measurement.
{"formula": "Sr8Cr3RuO16", "space_group": "I422", "property": "Bader charges", "method": {"name": "r²SCAN+U (U = 1 eV on Cr), with Bader's analysis of the density", "program": "our DFT code", "known_error": "In our tests on over 100 crystals, our DFT code's and VASP's mean charges of an element differed by 0.01 e in the median, and by about 0.3 e at most, in perchlorates, where our DFT code's match a calculation with all the electrons."}, "notes": ["Sites are numbered by element in the order of the structure's list, and are given only where an element's atoms differ by 0.05 e or more.", "A Bader charge is not an oxidation state: in a salt it's usually smaller, and in an alloy it also counts how the atoms share the space.", "Our own script averages the atoms' charges, and gives any maximum of the density on a bond between two like atoms of a non-metal or metalloid to those atoms.", "The remaining notes are on the crystal's structure and ground state.", "r²SCAN+U can choose the wrong magnetic order, or give one to a crystal that really has none.", "With a U, an order of the d orbitals can distort a crystal far more than it really does."], "caution": "The crystal's structure or ground state is in some doubt; see the notes after the results.", "structure": {"cell": {"a": 5.433, "c": 25.07}, "sites": [["Sr", "4e", 0, 0, 0.1787], ["Sr", "4e", 0, 0, 0.3199], ["Sr", "8f", 0, 0.5, 0.0738], ["Cr", "2a", 0, 0, 0], ["Cr", "4d", 0, 0.5, 0.25], ["Ru", "2b", 0, 0, 0.5], ["O", "4e", 0, 0, 0.0807], ["O", "4e", 0, 0, 0.4197], ["O", "8f", 0, 0.5, 0.173], ["O", "8g", 0.2507, 0.2507, 0], ["O", "8j", 0.2444, 0.7444, 0.25]], "relaxed_in": "r²SCAN+U (U = 1 eV on Cr)", "starting_structure": "a guess, made by putting other elements into another crystal's structure, and relaxing or resizing it with learned potentials"}, "values": {"mean_charges_e": {"Sr": 1.59, "Cr": 2.01, "Ru": 2.04, "O": -1.3}, "charges_of_unlike_sites_e": {"Cr1": 1.91, "Cr2": 2.06, "O1": -1.43, "O2": -1.31, "O3": -1.35, "O4": -1.21, "O5": -1.27}, "mean_basin_volumes_Å3": {"Sr": 16.1, "Cr": 6.8, "Ru": 9.5, "O": 13.2}}, "ground_state": {"method": "r²SCAN+U", "program": "our DFT code", "energy_above_hull_meV_per_atom": 0, "magnetic_order": "ferrimagnetic"}, "notes_on_the_results": {"notes": ["The remaining notes are on the crystal's structure and ground state.", "The crystal's structure is within 0.1 Å of space group I4/mmm.", "The crystal's relaxation began in space group I4/mmm with 28 atoms in the primitive cell, and didn't keep that symmetry.", "The crystal has moments on Ru, which has no U, and in our tests on such compounds the gap in r²SCAN+U was typically a third of HSE06's.", "The ground state leaves out spin–orbit coupling, which is strong on Ru, and can change or remove the moments, and with them the order and any gap."]}, "run_times": {"this_property": ["Our DFT code, r²SCAN+U single point with Bader charges (28 atoms, 100 k-points, spin-polarised): 77 s on 16 vCPUs (AMD EPYC)."]}}